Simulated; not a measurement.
{"material": "amorphous Ge₇Te₅₄S₃₉", "nominal_atomic_percent": {"Ge": 7.0, "S": 39.0, "Te": 54.0}, "how_its_cells_were_made": "A learned potential (a NEP) cooled 6 melts of about 100 atoms (starting temperature 1200 K) at 0.7 K/ps, under 0.3 GPa, and another, PET-MAD, annealed them. VASP, in r²SCAN+rVV10 without spin, then relaxed each glass's atoms and volume at 0 K. The melts were cooled under a load, which was chosen to bring six trial glasses near their measured densities. So fast a quench leaves more disorder than a real glass has, and the composition may really crystallise or unmix.", "cell": "Number 5 of 6. One cell's values scatter about the glass's.", "atoms_in_the_cell": {"Ge": 7, "S": 39, "Te": 54}, "structure": {"method": "A learned potential's quench, last relaxed in r²SCAN+rVV10 by our DFT code.", "cubic_cell_side_angstrom": 14.72, "positions_angstrom": {"Ge": [[11.03, 6.81, 0.3], [10.93, 7.25, 8.39], [10.81, 1.26, 8.04], [12.92, 8.32, 10.18], [10.96, 10.4, 12.04], [9.28, 3.18, 6.47], [8.33, 6.24, 7.41]], "S": [[8.94, 7.12, 9.38], [1.17, 0.34, 2.54], [14.12, 13.93, 2.27], [11.22, 5.04, 13.6], [13.95, 2.9, 13.36], [12.88, 11.47, 11.5], [12.64, 6.22, 9.41], [9.25, 3.84, 4.44], [4.82, 6.32, 2.99], [5.03, 8.3, 9.39], [0.13, 9.93, 4.98], [11.81, 9.32, 8.51], [10.02, 13.07, 13.46], [14.53, 4.67, 2.68], [8.69, 11.65, 6.65], [12.76, 0.19, 7.66], [0.08, 3.21, 6.82], [9.62, 8.31, 14.34], [6.21, 5.21, 11.75], [10.13, 11.06, 14.02], [13.08, 7.56, 0.66], [6.37, 9.18, 8.13], [9.55, 9.92, 6.01], [7.5, 12.21, 1.24], [12.33, 13.2, 10.61], [10.04, 0.96, 10.07], [9.36, 10.88, 10.58], [0.24, 8.94, 10.75], [10.04, 5.75, 2.01], [5.13, 3.67, 0.36], [2.06, 7.55, 13.94], [11.21, 13.89, 4.69], [4.75, 13.59, 11.98], [10.38, 6.43, 6.41], [7.65, 4.13, 7.7], [9.1, 0.93, 6.64], [11.22, 3.4, 7.62], [0.16, 8.82, 6.7], [11.6, 8.28, 12.0]], "Te": [[4.1, 8.35, 13.21], [5.42, 12.96, 2.31], [2.95, 8.57, 7.96], [6.85, 0.6, 9.12], [6.97, 12.4, 5.05], [14.72, 6.44, 6.11], [6.01, 6.65, 0.61], [1.44, 14.46, 6.61], [13.63, 6.88, 2.99], [0.34, 2.09, 9.05], [1.22, 12.16, 8.17], [9.24, 13.24, 2.63], [3.13, 10.52, 11.37], [7.02, 8.97, 1.73], [2.55, 4.81, 13.59], [2.06, 2.71, 5.55], [6.8, 4.97, 3.88], [12.45, 1.21, 4.6], [7.87, 6.98, 12.93], [10.18, 1.48, 13.63], [0.1, 4.88, 12.28], [5.8, 0.57, 0.85], [0.92, 11.05, 1.97], [7.99, 3.7, 11.28], [2.58, 6.42, 5.05], [2.22, 5.38, 2.44], [8.54, 1.21, 1.9], [14.61, 10.68, 14.2], [8.48, 13.02, 11.47], [6.04, 11.51, 11.79], [12.41, 12.57, 8.17], [11.82, 2.08, 11.44], [2.85, 1.86, 13.48], [5.32, 2.5, 4.41], [6.45, 7.58, 6.24], [1.67, 12.32, 12.9], [1.53, 7.11, 9.77], [4.1, 12.11, 8.3], [4.41, 11.28, 5.64], [8.78, 7.37, 3.32], [4.56, 10.52, 0.37], [4.0, 3.41, 7.5], [11.5, 2.14, 2.23], [2.41, 13.57, 4.05], [3.06, 9.34, 2.36], [4.34, 0.3, 7.97], [3.82, 2.57, 1.99], [13.02, 11.85, 4.93], [2.41, 3.81, 9.74], [0.48, 1.04, 12.34], [6.29, 0.78, 11.85], [8.99, 4.2, 13.89], [10.92, 10.29, 4.03], [12.77, 0.21, 0.58]]}}, "density": {"method": "The volume that VASP's r²SCAN+rVV10 gave after the learned potential's quench.", "known_error": "It was about 4% under the measured density in 32 chalcogenide glasses and films.", "g_per_cm3": 4.5}, "thermal_conductivity": {"method": "Calculated by the harmonic theory of Allen and Feldman, in r²SCAN+rVV10 without spin, by our plane-wave PAW DFT code. That relaxed the cell's atoms again at its volume, to 0.003 eV/Å, and found its force constants by perturbation theory, at 300 eV and Γ. They were interpolated to 4×4×4 wavevectors, with the long-ranged forces of the Born charges. A mode's diffusivity sums its couplings to the others by the heat flux, and we gave that sum's delta function a Gaussian's standard deviation of 0.37 meV, which is four spacings of the lower half of the modes. The modes have Bose–Einstein statistics, and the structure is frozen at every temperature. Anharmonicity, the long free paths of sound waves, any electrons' heat and a film's interfaces are left out.", "known_error": "It usually reads low, and it failed its check on changes. For about 35 chalcogenide glasses and films at room temperature, it gave a median of about 0.75 of the measured value, and 0.6 to 1.15 for eight in ten. Most bulk selenides read about 0.7, as did Ge₂Sb₂Te₅, the best-measured film, while one laboratory's films and two Te-rich glasses mostly read high. It followed the changes among bulk Ge–Ga–Se glasses, but among like tellurides it did worse than assuming none. Other temperatures are unchecked, and many such glasses soften or crystallise below 600 K.", "at_300_k_w_per_m_k": 0.143, "along_x_y_and_z_at_300_k_w_per_m_k": [0.16, 0.14, 0.13], "by_temperature_w_per_m_k": {"100 K": 0.131, "150 K": 0.138, "200 K": 0.141, "250 K": 0.143, "300 K": 0.143, "400 K": 0.144, "500 K": 0.145, "600 K": 0.145}}, "dielectric_response": {"method": "Perturbation theory in r²SCAN+rVV10 by our DFT code, on one shifted k-point, with the ions' part from the harmonic modes at Γ. One soft mode can dominate that part in a cell.", "known_error": "These weren't checked against measurements, and defect levels in a quenched cell's gap can inflate them. In 99 chalcogenide cells the electronic constant was a median 6% above that of a method in VASP, and the static one 9%. In this cell, the program warned that the k-points may be too few for this response.", "electronic_dielectric_constant": 11.9, "static_dielectric_constant": 26.5, "mean_born_charges_e": {"Ge": 3.02, "S": -1.53, "Te": 0.71}}, "run_times": ["r²SCAN+rVV10 relaxation, perturbation theory with a field and Allen–Feldman sums in our DFT code (100 atoms): 1,053 s on 16 vCPUs (AMD EPYC)."]}